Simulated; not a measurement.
{"formula": "Cs2PbCu2Cl6", "space_group": "C2/m", "property": "orbital make-up of the electronic states", "method": {"name": "r²SCAN+rVV10, with Löwdin's projections of the states", "program": "our DFT code", "known_error": "In our tests on 61 crystals, our DFT code and VASP agreed within 0.05 eV on a centre and 1 point on a share nine times in ten, but another choice of orbitals often changes a share by 10 to 60% of itself, and typically moves a centre by 0.1 eV, or by 0.3 for an early metal's d and 0.7 for a metal's p."}, "notes": ["Our DFT code projects the states on free atoms' orbitals, made orthogonal by Löwdin's method, and our own script averages over energy, so counts and shares are approximate.", "A shell's centre is the mean energy of the middle 80% of its filled states, over all its element's atoms, and its marks are the means around their 10% and 90% points. Its count includes its share of the bonds, so a formally empty shell has one too.", "Energies are from the valence-band top, and states are counted down to −12 eV, or −17 for Cs 5p, Pb 6s, Pb 6p and Cl 3p. A shell may have gaps between its marks, so its centre is a mean and needn't be a level. Weight in a distant band can pull a mark far out, and the centre too.", "The shares of the highest filled and the lowest empty state are means over any states that are degenerate with them. Those within 0.3 eV can differ, since a flatter band nearby can outweigh that state.", "The empty d shell of Cs isn't projected on, so the other atoms' shares take in part of that weight.", "These states are calculated without spin–orbit coupling, which would split Cs 5p and Pb 6p.", "The remaining notes are on the crystal's structure and ground state.", "r²SCAN binds monovalent Cu in halides too weakly against divalent Cu and the metal, by 0.3 to 0.5 eV for each Cu atom in our tests against measurement. So it makes the real CuCl, CuBr and CuI unstable, and halides with less Cu too stable.", "r²SCAN+rVV10 puts Cu's and Ag's filled d levels too high, so such a compound's gap is typically 1 to 2 eV too narrow, and can close.", "With spin–orbit coupling a gap in r²SCAN+rVV10 is usually too narrow, so it needn't be nearer the real one than the gap without."], "caution": "Some of these results are doubtful; see the notes after them.", "structure": {"cell": {"a": 13.071, "b": 7.547, "c": 7.739, "beta": 120.67}, "sites": [["Cs", "4i", 0.2337, 0, 0.718], ["Pb", "2a", 0, 0, 0], ["Cu", "4i", 0.4474, 0, 0.306], ["Cl", "4i", 0.2535, 0, 0.1967], ["Cl", "8j", 0.0363, 0.2512, 0.3011]], "relaxed_in": "r²SCAN+rVV10", "starting_structure": "a calculated one from the Alexandria database"}, "values": {"filled_shells": {"Cs 5p": {"electrons_per_atom": 6.0, "centre_eV": -8.14, "lower_mark_eV": -8.2, "upper_mark_eV": -8.0}, "Pb 6s": {"electrons_per_atom": 2.0, "centre_eV": -7.29, "lower_mark_eV": -9.2, "upper_mark_eV": -2.2}, "Pb 6p": {"electrons_per_atom": 1.3, "centre_eV": null, "lower_mark_eV": null, "upper_mark_eV": -1.4}, "Cu 3d": {"electrons_per_atom": 9.8, "centre_eV": -0.89, "lower_mark_eV": -3.2, "upper_mark_eV": -0.2}, "Cl 3p": {"electrons_per_atom": 5.6, "centre_eV": -3.55, "lower_mark_eV": -5.0, "upper_mark_eV": -1.9}}, "shares_within_0.3_eV_of_the_valence_band_top_percent": {"Cu 3d": 75, "Cl 3p": 22, "Pb 6s": 1, "Pb 6p": 1, "the rest": 2}, "shares_within_0.3_eV_of_the_conduction_band_bottom_percent": {"Pb 6p": 42, "Cl 3p": 6, "Cu 3d": 4, "the rest": 48}, "shares_of_the_highest_filled_state_percent": {"Cu 3d": 67, "Cl 3p": 28, "Pb 6s": 4, "the rest": 2}, "shares_of_the_lowest_empty_state_percent": {"Pb 6p": 41, "Cu 3d": 4, "Cl 3p": 3, "the rest": 52}}, "ground_state": {"method": "r²SCAN+rVV10", "program": "our DFT code", "energy_above_hull_meV_per_atom": 37, "magnetic_order": "none"}, "notes_on_the_results": {"notes": ["Part of Pb 6p lies far down, among the s bands, which pull its lower mark down to −15.7 eV, and can pull its centre too, which comes out at −6.13 eV, so neither is given as a value.", "The highest energy at which Cs 5p holds most of the states is −8.03 eV, and the next band begins 2.15 eV above that.", "The rest of the states lies in shells that aren't named, such as most elements' outer s, or in no orbital, as between the atoms. At the conduction-band bottom it is so large that the named shells are a poor description. Most metals' empty p shells aren't projected on, so their neighbours' counts and shares take in part of that weight."]}, "run_times": {"this_property": ["Our DFT code, r²SCAN+rVV10 single point with density of states (11 atoms, 4×4×4 k-mesh, 9×9×9 k-mesh for the density of states): 25 s on 16 vCPUs (AMD EPYC)."]}}